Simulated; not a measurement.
{"formula": "La3In3Al", "space_group": "C2/m", "property": "plasma frequency and Fermi velocity", "method": {"name": "r²SCAN", "program": "The DFT code and BoltzTraP2 26.3.1", "known_error": "In our tests on 28 metals, its plasma frequencies missed the measured ones by 13% in the median and were mostly too high, most of all in the magnets Fe and FeSn, at 1.7 and 2.6 times the measured."}, "notes": ["BoltzTraP2 interpolated the bands from 2881 irreducible k-points. The sums over the Fermi surface are at 300 K, without spin–orbit coupling. The plasma frequency is Drude's, unscreened. All electrons are taken to have one mean free path λ, which isn't calculated. Correlations that make electrons heavier are left out.", "These are the figures of the magnetic order that is given, and can change much with that order.", "The remaining notes are on the crystal's structure and ground state.", "r²SCAN can give a metal moments that are too large, or that the real one lacks, and can choose the wrong order."], "structure": {"cell": {"a": 11.85, "b": 4.785, "c": 15.754, "beta": 109.55}, "sites": [["La", "4i", 0.0312, 0, 0.3829], ["La", "4i", 0.1001, 0, 0.9194], ["La", "4i", 0.2437, 0, 0.2274], ["In", "4i", 0.3597, 0, 0.46], ["In", "4i", 0.3868, 0, 0.925], ["In", "4i", 0.4655, 0, 0.7655], ["Al", "4i", 0.2596, 0, 0.6124]], "relaxed_in": "r²SCAN", "starting_structure": "a calculated one from the Alexandria database"}, "values": {"plasma_frequency_eV": 1.63, "rms_fermi_velocity_1e5_m_per_s": 2.44, "resistivity_times_mean_free_path_1e-16_ohm_m2": 49.7, "lowest_plasma_frequency_eV": 1.4, "highest_plasma_frequency_eV": 1.82, "resistivity_times_mean_free_path_along_best_axis_1e-16_ohm_m2": 42.1, "resistivity_times_mean_free_path_along_worst_axis_1e-16_ohm_m2": 62.0, "spin_polarisation_of_current_percent": 23}, "ground_state": {"method": "r²SCAN", "program": "dft", "energy_above_hull_meV_per_atom": 23, "magnetic_order": "ferromagnetic"}, "notes_on_the_results": {"notes": ["The plasma frequency is 1.82 eV along b, 1.63 at 2° from [101] and 1.40 at 19° from [10−1], with a root mean square of 1.63.", "The resistivity times λ is 42.1 × 10⁻¹⁶ Ω m² along b, 49.0 along [101] and 62.0 at 16° from [10−1], with a harmonic mean of 49.7.", "The mean plasma frequency is 1.27 eV for the majority spin and 1.01 eV for the minority spin, which add in squares. In these sums the two spins have 0.39 and 0.12 states per eV and atom, with root-mean-square velocities of 2.19 and 3.10 × 10⁵ m/s. With one relaxation time, the current's spin polarisation is 23%, in favour of the majority spin."]}, "run_times": {"this_property": ["r²SCAN single point with band energies, 13 runs (14 atoms, 300 k-points, spin-polarised): from 70 s (bands at 61 k-points) to 4.4 min (bands at 720 k-points) on 16 vCPUs (AMD EPYC), summing to 40 min.", "BoltzTraP2, band interpolation and Boltzmann transport, 5 runs (14 atoms): from 3 s (18 bands, 61 irreducible k-points) to 58 s (20 bands, 2,881 irreducible k-points) on 4 vCPUs (AMD EPYC), summing to 79 s.", "Together these used 11 vCPU-hours."]}}